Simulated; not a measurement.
{"formula": "Rb3PaU3Se8", "space_group": "R-3m", "property": "electric field gradients and quadrupole couplings", "method": {"name": "r²SCAN+rVV10", "program": "dft", "known_error": "These runs use the DFT code's usual PAW data, as the ground state did."}, "notes": ["The gradients are for atoms at rest. Vzz is the tensor's principal value of largest size. A coupling is the size of eQVzz/h, for the isotope's tabulated quadrupole moment Q (Stone, IAEA, INDC(NDS)-0833, 2021). A site's number counts its element's sites in the structure's order.", "Spin–orbit coupling is left out, which can move the gradients at and beside Pa and U. In our tests it moved some heavy elements' by next to nothing, and Bi's in Bi₂Se₃ by over half.", "The gradients are those of the magnetic state, whose order, uneven filling of the orbitals or slight distortion can give a site a gradient or an asymmetry that the structure's symmetry forbids. Where it makes a site's atoms differ, the largest is given. An NQR line leaves out the hyperfine field of that order, which would split it.", "The remaining notes are on the crystal's structure and ground state.", "Few compounds of Pa have been made, so a missing competing phase is likelier than usual.", "A partly filled 5f shell has several states in r²SCAN, and a calculation can end in one that is up to 0.1 eV per atom above the lowest, with another gap and another ranking of the magnetic orders.", "The ground state's moments on protactinium and uranium are the spins alone, without the orbital moments that spin–orbit coupling brings. The real moments on protactinium and uranium, and their order, may be quite different, or they may vanish.", "r²SCAN puts the filled 5f levels of protactinium and uranium too high and the empty ones too low, so the real gap may be much wider than r²SCAN's.", "r²SCAN+rVV10 can choose the wrong magnetic order, or give one to a crystal that really has none."], "caution": "Some of these results are doubtful; see the notes after them.", "structure": {"cell": {"a": 8.534, "c": 24.054}, "sites": [["Rb", "9d", 0.5, 0, 0.5], ["Pa", "3a", 0, 0, 0], ["U", "9e", 0.5, 0, 0], ["Se", "6c", 0, 0, 0.2659], ["Se", "18h", 0.1636, 0.8364, 0.0658]], "relaxed_in": "r²SCAN+rVV10", "starting_structure": "a calculated one from the Alexandria database"}, "values": {"sites": {"Rb": {"Vzz_1e21_V_per_m2": -4.41, "asymmetry": 0.4, "Vzz_axis": "along c", "isotope": "87Rb", "quadrupole_coupling_size_MHz": 14.2, "highest_NQR_line_MHz": 7.3}, "Pa": {"Vzz_1e21_V_per_m2": null}, "U": {"Vzz_1e21_V_per_m2": null}, "Se1": {"Vzz_1e21_V_per_m2": 2.47, "asymmetry": 0.0}, "Se2": {"Vzz_1e21_V_per_m2": -1.16, "asymmetry": 0.98}}}, "ground_state": {"method": "r²SCAN+rVV10", "program": "dft", "energy_above_hull_meV_per_atom": 10, "magnetic_order": "ferromagnetic", "kind_of_order_is_decided_in_this_method": false}, "notes_on_the_results": {"notes": ["In 10²¹ V/m², Vzz comes out as +6.97 (asymmetry 0.00) at Pa and +10.7 (asymmetry 0.29) at U. That isn't given as a value, since the f shell may be partly filled, and this calculation can't be relied on for which of its orbitals are filled.", "Where the asymmetry is near 1, Vzz's sign and axis say little.", "The remaining notes are on the crystal's structure and ground state.", "The magnetic order is undecided, since the lowest states are too close to rank with confidence."]}, "run_times": {"this_property": ["r²SCAN+rVV10 single point with electric field gradients, 3 runs (15 atoms, 432 k-points, spin-polarised): 2.5 to 3.5 min each on 16 vCPUs (Intel Xeon), summing to 9.5 min.", "r²SCAN+rVV10 search for the lowest filling of the orbitals with electric field gradients (15 atoms, 432 k-points, spin-polarised): 11 min on 16 vCPUs (Intel Xeon).", "r²SCAN+rVV10 single point with electric field gradients on a coarser k-mesh as a check, 3 runs (15 atoms, 200 k-points, spin-polarised): 4.8 to 7.5 min each on 4 vCPUs (Intel Xeon), summing to 18 min.", "r²SCAN+rVV10 search for the lowest filling of the orbitals with electric field gradients on a coarser k-mesh as a check (15 atoms, 200 k-points, spin-polarised): 35 min on 4 vCPUs (Intel Xeon).", "Together these used 8.9 vCPU-hours."]}}